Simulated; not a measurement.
{"formula": "BaAg3Sb2", "space_group": "P-3m1", "property": "relaxed structure and formation energy", "method": {"name": "r²SCAN+rVV10", "program": "dft"}, "notes": ["A learned potential took the relaxation's first steps, and DFT finished it. No distortion of lower symmetry was looked for, except any that an order of spins or orbitals brings, so the crystal may be unstable against one.", "The values with spin–orbit coupling rest on a further run, with no atom moved. All the others leave it out.", "The hull is built from a list of measured and predicted phases of these elements, in the same method. Most of those were relaxed by a learned potential and then loosely by DFT, which in a few left the potential's cell as it was.", "In our tests the cohesive energies of 22 transition metals missed by 0.4 eV per atom on average, and a compound carries its elements' errors in proportion.", "The states at the Fermi level are averaged over about 0.1 eV.", "A label such as Ag1 counts that element's sites, in the structure's order.", "The formation energy is relative to bcc Ba, fcc Ag and rhombohedral Sb."], "caution": "Some of these results are doubtful; see the notes after them.", "structure": {"cell": {"a": 4.669, "c": 8.125}, "sites": [["Ba", "1a", 0, 0, 0], ["Ag", "1b", 0, 0, 0.5], ["Ag", "2d", "1/3", "2/3", 0.3672], ["Sb", "2d", "1/3", "2/3", 0.7329]], "relaxed_in": "r²SCAN+rVV10", "before_relaxation": {"source": "a calculated one from the Open Quantum Materials Database", "space_group": "P-3m1", "cell": {"a": 4.732, "c": 8.107}, "sites": [["Ba", "1a", 0, 0, 0], ["Ag", "1b", 0, 0, 0.5], ["Ag", "2d", "1/3", "2/3", 0.361], ["Sb", "2d", "1/3", "2/3", 0.7323]]}}, "values": {"formation_energy_eV_per_atom": -0.397, "energy_above_hull_meV_per_atom": 89, "cohesive_energy_eV_per_atom": 3.28, "band_gap_eV": 0.0, "states_at_fermi_level_per_eV_per_atom": 0.51, "unenhanced_sommerfeld_coefficient_mJ_per_K2_per_mol_of_atoms": 1.2, "density_g_per_cm3": 7.62, "volume_Å3_per_atom": 25.57, "magnetic_order": "none", "formation_energy_with_spin_orbit_eV_per_atom": -0.399, "band_gap_with_spin_orbit_eV": 0.0, "states_at_fermi_level_with_spin_orbit_per_eV_per_atom": 0.48, "dimensions_of_bonding": 3, "is_polar": false, "nearest_neighbours_Å": {"Ag–Sb": 2.82, "Ag–Ag": 2.9, "Ba–Sb": 3.46}, "neighbours": {"Ba": "6 Sb at 3.46 Å and 8 Ag (6 at 4.02 and 2 at 4.06 Å)", "Ag1": "6 Ag at 2.90 Å and 6 Sb at 3.29 Å", "Ag2": "4 Sb (3 at 2.82 and 1 at 2.97 Å), 3 Ag at 2.90 Å and 3 Ba at 4.02 Å [3 more Ag at 3.45 Å]", "Sb": "7 Ag (3 at 2.82, 1 at 2.97 and 3 at 3.29 Å) and 3 Ba at 3.46 Å"}, "lowest_mixture_of_other_formulas": [{"formula": "BaAg2Sb2", "space_group": "C2/m", "share_of_atoms": 0.833, "formation_energy_eV_per_atom": -0.583, "structure_is_from": "our own calculations"}, {"formula": "Ag", "share_of_atoms": 0.167}], "energy_above_that_mixture_meV_per_atom": 89}, "notes_on_the_results": {"notes": ["Another structure of this formula, one from Alexandria in space group C2/m, lies 61 meV per atom below the crystal. That structure has a formation energy of −0.458 eV per atom and 25.5 Å³ per atom, and is listed with 12 atoms in its primitive cell. On its own mesh of k-points, that structure's gap is zero in r²SCAN+rVV10.", "No lower state came from starting with parallel or opposed spins."], "on_the_method": {"known_error": "On compounds with a large volume per atom in our tests, it missed measured formation enthalpies by 0.06 eV per atom and volumes by 1.7% on average. Its competing phases and elements may have used any of our builds. Put on one zero, their energies agreed within 0.13 meV per atom in nine of ten, but about one magnetic run in fifty ended in another state."}}, "run_times": {"relaxation_and_ground_state": ["The learned potential PET-MAD, first guess at the structure, which DFT may not use (6 atoms): 9 s on 4 vCPUs (AMD EPYC).", "r²SCAN+rVV10 single point, 8 runs (6 atoms): from 7 s (243 k-points, light settings) to 21 s (243 k-points, spin-polarised, light settings) on 4 vCPUs (Intel Xeon), summing to 1.8 min.", "r²SCAN+rVV10 single point, 4 runs (12 atoms, 144 k-points, spin-polarised, light settings): 11 to 21 s each on 16 vCPUs (Intel Xeon), summing to 59 s.", "r²SCAN+rVV10 relaxation (6 atoms, 288 k-points, 6 steps): 9 s on 16 vCPUs (Intel Xeon).", "r²SCAN+rVV10 single point with band energies (6 atoms, 375 k-points, bands at 161 k-points): 9 s on 16 vCPUs (Intel Xeon).", "r²SCAN+rVV10 single point with density of states (6 atoms, 144 k-points, 1,152-point k-mesh for the density of states): 25 s on 4 vCPUs (Intel Xeon).", "r²SCAN+rVV10+SOC single point with density of states (6 atoms, 144 k-points, 1,152-point k-mesh for the density of states): 28 s on 16 vCPUs (Intel Xeon).", "Together these used 38 vCPU-minutes."]}}